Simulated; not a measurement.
{"formula": "HgBeSe2", "space_group": "I-42d", "property": "Pockels effect", "method": {"name": "r²SCAN perturbation theory for χ⁽²⁾, the Raman tensors, the Born charges and the vibrations at Γ, in a clamped cell at 0 K and at low optical frequency", "program": "The DFT code, with our own scripts for combining those by Veithen, Gonze and Ghosez's formula", "known_error": "In our tests on three crystals whose gaps in r²SCAN are under 1.5 eV, CdSe's r was 0.9 times the measured one, GaAs's 1.4 times, and CuCl's had the wrong sign."}, "notes": ["r is in Voigt's notation, with x, y and z along a, b and c. Symmetry gives the entries that aren't listed, and all change sign in the inverted crystal.", "Each largest value is over all polarisations of the light and directions of the field. The field's sense, which isn't given, is the one that makes r positive, and its parts' signs follow that.", "A field E changes the refractive index n by −n³rE/2.", "A direction in square brackets is a lattice vector's.", "The tests that give the known error had no compound of Hg.", "The values leave out spin–orbit coupling.", "The remaining notes are on the crystal's structure and ground state.", "The gap in r²SCAN is typically 20 to 30% too narrow, by our tests."], "values": {"largest_r_pm_per_V": 11.6, "largest_n3r_pm_per_V": 273, "largest_n3r_over_the_permittivity_along_the_field_pm_per_V": 15.3, "of_the_largest_r": {"light_polarised": "along [110]", "field": "along c", "electrons_part_pm_per_V": 2.87, "ions_part_pm_per_V": 8.75, "clamped_permittivity_along_the_field": 17.9, "vibrations_that_give_most": [{"frequency_cm-1": 50, "part_pm_per_V": 9.95, "kinetic_energy": "53% on Se and 41% on Hg"}]}, "r_pm_per_V": {"r63": -11.6, "r41": -5.2}, "electrons_parts_pm_per_V": {"r63": -2.87, "r41": -3.25}, "ions_parts_pm_per_V": {"r63": -8.75, "r41": -1.95}, "refractive_indices_for_light_polarised": {"across c": 2.864, "along c": 2.69}}, "structure": {"cell": {"a": 5.743, "c": 10.849}, "sites": [["Hg", "4a", 0, 0, 0], ["Be", "4b", 0, 0, 0.5], ["Se", "8d", 0.3128, 0.25, 0.125]], "relaxed_in": "r²SCAN", "starting_structure": "a calculated one from the Alexandria database"}, "ground_state": {"method": "r²SCAN", "program": "dft", "energy_above_hull_meV_per_atom": 30, "magnetic_order": "none"}, "notes_on_the_results": {"notes": ["The electrons' response keeps r²SCAN's own gap, which is about 1.4 eV on its k-mesh, though a mesh can miss the band edges. The cell is clamped, as above its acoustic resonances, so the part that a piezoelectric strain adds is left out.", "The product n³r is largest for about the same light and field as r.", "The ratio of n³r to the clamped permittivity along the field is largest for about the same light and field as r."]}, "run_times": {"this_property": ["r²SCAN DFPT Raman tensors and χ⁽²⁾ with their ground state (8 atoms, 4×4×4 k-mesh, 8×8×8 k-mesh for the density and further k-points of its own for the field's response): 4.4 min on 16 vCPUs (AMD EPYC).", "r²SCAN DFPT Γ-point phonons, permittivity and Born charges with their ground state (8 atoms, 147 k-points, further k-points of its own for the field's response): 46 s on 16 vCPUs (AMD EPYC).", "Together these used 83 vCPU-minutes."]}}